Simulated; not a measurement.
{"property": "how strain changes a hop's barrier", "host": "zinc-blende GaSb", "formula": "GaSb", "defect": "an interstitial Cl", "symbol": "Cl_i", "method": "Plane-wave PAW DFT, in a supercell of 256 sites with one k-point away from Γ, Gaussian smearing of 0.01 eV and no symmetry, at 0 K and without vibrations, dispersion or spin–orbit coupling. The starts are the lowest form and the highest saddle of the lowest path for long-range travel that a search with elastic bands had found in r²SCAN, without strain and with an older build. r²SCAN relaxed the atoms to 0.005 eV/Å without strain, and to 0.01 at each strain of the series. The saddle, to twice those forces, came from a minimum-mode search that tested its curvature and order once but not its ends, and was mostly followed by relaxations across that mode and our own Newton steps along it. HSE06 and PBEsol each moved the atoms again, without strain. Each method has its own lattice and elastic constants, and its cutoff's middle is 450 eV in r²SCAN, 390 eV in HSE06 and 390 eV in PBEsol. Each relaxed cell was searched for lower electronic states. A strained one starts from the unstrained structure and magnetic order, so another form may come lower under strain. Dipoles come from the stress less the perfect supercell's, averaged over the defect's own symmetry. Charged formation energies have Kumagai and Oba's correction, with r²SCAN's static permittivity and its slope in the strain. Their dipoles take the band edge's own slope, in place of the program's estimated offset. A barrier is a plain difference of energies.", "known_error": "This kind missed its check against measurements. The main methods missed five measured migration volumes, all small, by 93% of their mean size on average. Only one was in a host with a gap, germanium, where r²SCAN has the right sign but over twice the size. No saddle's anisotropy was checked. A migration volume can depend on the supercell's size, mostly in oxides and Ge. In r²SCAN a larger supercell changed 13 of 77 migration volumes by over 10% and 0.5 Å³, with a median of 19% among those. Ten of them were among the 32 in oxides, and two among the five in Ge.", "definitions": "Strain and stress are positive in tension. The conventional cell's a lies along x and its b in the plane of x and y, and tensors are listed as xx, yy, zz, yz, xz and xy. The elastic dipole is minus the formation energy's slope in the strain, with the atoms' chemical potentials fixed. The relaxation volume is that energy's slope in the pressure, where 1 Å³ is 6.24 meV/GPa. It's the crystal's change of volume at a fixed number of sites. An atom's listed neighbours are only its nearest, and may leave out bonds that are over about a tenth longer. A charged defect's values depend on where its electrons go, and have the Fermi level tied to the valence band's top unless they name the conduction band. Where a strain splits either edge, dipoles and slopes take its mean. The barrier is the saddle's energy over the lowest form's, which needn't lie beside it, and leaves out the defect's formation. The migration dipole is the saddle's less the mean over the lowest form's orientations, and a positive migration volume means that pressure raises the barrier. Under biaxial strain the crystal is a film on the named plane with a free face, and under uniaxial stress a bar along the named direction with free sides, both by linear elasticity. Slopes are for the printed orientation under each equivalent plane or direction. The series takes at each sign the one that lowers the energy most, as if the defect could turn, and does so for the form and the saddle separately, so it gives the easiest copy of this hop, which needn't be enough for long-range travel. The barrier's slopes hold only while a strain splits the lowest form's orientations by less than kT.", "notes": ["Another path's top lay within 0.15 eV of this saddle, and could come lower under strain.", "This charge needn't be the stable one at a given Fermi level."], "host_crystal": {"space_group": "F-43m", "a_b_c_Å": {"r²SCAN": [6.132, 6.132, 6.132], "HSE06": [6.141, 6.141, 6.141], "PBEsol": [6.111, 6.111, 6.111]}, "volume_per_atom_Å3": {"r²SCAN": 28.82, "HSE06": 28.94, "PBEsol": 28.53}, "bulk_modulus_GPa": {"r²SCAN": 54, "HSE06": 54, "PBEsol": 48}, "elastic_constants_in_r²SCAN_GPa": {"C11": 87, "C12": 37, "C44": 44}, "band_gap_eV": {"r²SCAN": 0.42, "HSE06": 0.73}, "gap_under_pressure_meV_per_GPa": {"r²SCAN": 141.1, "HSE06": 153.1}}, "lowest_form": {"charge": -1, "net_spin_μB": 0, "structure_in_r²SCAN": {"point_group_within_0.04_Å": "-43m", "in_words": "One Cl lies between the sites, with 4 Ga at 2.66 Å and 6 Sb at 3.17 Å.", "nearest_atoms_Å": ["Cl 0.00 0.00 0.00", "Ga -1.53 -1.53 -1.53", "Ga 1.53 1.53 -1.53", "Ga 1.53 -1.53 1.53", "Ga -1.53 1.53 1.53", "Sb 0.00 0.00 3.17", "Sb 0.00 0.00 -3.17", "Sb 0.00 -3.17 0.00", "Sb 3.17 0.00 0.00", "Sb -3.17 0.00 0.00", "Sb 0.00 3.17 0.00"]}, "Bader_charges_and_volumes_in_r²SCAN": "Cl -0.79 e and 21.0 Å³; the perfect host's Ga +0.38 e and 20.9 Å³; the perfect host's Sb -0.38 e and 36.8 Å³", "elastic_dipole_eV": {"r²SCAN": [8.0, 8.0, 8.0, 0.0, 0.0, 0.0], "HSE06": [7.8, 7.8, 7.8, 0.0, 0.0, 0.0]}, "relaxation_volume_Å3": {"r²SCAN": 24.0, "HSE06": 23.2}, "relaxation_volume_with_the_Fermi_level_at_the_conduction_band_Å3": {"r²SCAN": 1.4, "HSE06": -1.3}}, "saddle": {"charge": -1, "net_spin_μB": 0, "structure_in_r²SCAN": {"point_group_within_0.04_Å": "3m", "in_words": "One Cl lies between the sites, with 3 Ga at 2.58 Å and 3 Sb at 2.86 Å. The host's other largest moves are Sb by 0.36 Å, Sb by 0.36 Å and Sb by 0.36 Å.", "nearest_atoms_Å": ["Cl 0.00 0.00 0.00", "Ga -2.40 -0.68 -0.68", "Ga 0.68 2.39 -0.68", "Ga 0.68 -0.68 2.39", "Sb -1.07 1.07 -2.43", "Sb -1.07 -2.43 1.07", "Sb 2.43 1.07 1.07"]}, "Bader_charges_and_volumes_in_r²SCAN": "Cl -0.77 e and 21.9 Å³", "elastic_dipole_eV": {"r²SCAN": [8.0, 8.0, 8.0, -5.0, 5.0, 5.0], "HSE06": [7.8, 7.8, 7.8, -4.9, 4.9, 4.9]}, "relaxation_volume_Å3": {"r²SCAN": 23.9, "HSE06": 23.5}, "relaxation_volume_with_the_Fermi_level_at_the_conduction_band_Å3": {"r²SCAN": 1.3, "HSE06": -1.0}}, "hop": {"largest_moves_between_its_ends": "Cl by (1.5, -1.6, -1.5) Å", "barrier_eV": {"r²SCAN": 0.98, "HSE06": 1.03, "PBEsol": 0.9}, "migration_dipole_eV": {"r²SCAN": [0.0, 0.0, 0.0, -5.0, 5.0, 5.0], "HSE06": [0.1, 0.1, 0.1, -4.9, 4.9, 4.9], "PBEsol": [-0.1, -0.1, -0.1, -4.6, 4.6, 4.6]}, "migration_volume_Å3": {"r²SCAN": -0.1, "HSE06": 0.3, "PBEsol": -0.3}, "slopes_of_the_barrier": {"meV_per_%_of_biaxial_strain": {"(0 0 1), (0 1 0), (1 0 0)": {"r²SCAN": 0, "HSE06": -1, "PBEsol": 1}}, "meV_per_%_of_strain_under_uniaxial_stress": {"[1 1 0], [0 1 -1], [1 0 1]": {"r²SCAN": -51, "HSE06": -51, "PBEsol": -47}, "[1 -1 0], [1 0 -1], [0 1 1]": {"r²SCAN": 51, "HSE06": 50, "PBEsol": 48}}}, "classical_rates_with_an_assumed_prefactor_of_1e13_per_s": {"at_400_°C": {"log10_of_hops_per_s": {"r²SCAN": 5.7, "HSE06": 5.3, "PBEsol": 6.3}, "factor_at_1_GPa_of_pressure": {"r²SCAN": 1.0, "HSE06": 0.97, "PBEsol": 1.0}, "range_of_the_methods_in_decades": 1.0}}}, "agreement_of_the_methods": "Each of the defect's volumes and slopes has 2 to 3 methods. Of the 6 that aren't close to zero, they differ on the sign of 2 (the volume of the lowest form at the conduction band and the volume of the saddle at the conduction band), and their range is a median 7% of the largest size.", "series_in_r²SCAN": {"hydrostatic_pressure": {"volume_change_%": [-1.5, 0.0, 1.5], "pressure_GPa": [0.83, 0.0, -0.77], "lowest_form": {"mean_distance_from_Cl_to_its_4_nearest_Ga_Å": [2.648, 2.659, 2.67]}, "saddle": {"mean_distance_from_Cl_to_its_3_nearest_Ga_Å": [2.566, 2.579, 2.593]}, "barrier_eV": [0.976, 0.978, 0.977]}, "biaxial_strain_on_(0 0 1)_unless_another_is_named": {"strain_%": [-2.0, -1.0, 0.0, 1.0, 2.0], "stress_GPa": [-1.99, -0.96, 0.0, 0.89, 1.71], "volume_change_per_unit_strain": 1.15, "lowest_form": {"mean_distance_from_Cl_to_its_4_nearest_Ga_Å": [2.644, 2.651, 2.659, 2.667, 2.675]}, "saddle": {"mean_distance_from_Cl_to_its_3_nearest_Ga_Å": [2.56, 2.569, 2.579, 2.595, 2.614]}, "barrier_eV": [0.923, 0.962, 0.978, 0.962, 0.92]}, "uniaxial_stress_along_[1 1 0]_unless_another_is_named": {"strain_%": [-1.0, 0.0, 1.0], "stress_GPa": [-0.92, 0.0, 0.87], "volume_change_per_unit_strain": 0.56, "lowest_form": {"mean_distance_from_Cl_to_its_4_nearest_Ga_Å": [2.655, 2.659, 2.663]}, "saddle": {"direction": ["[1 -1 0]", null, "[1 1 0]"], "mean_distance_from_Cl_to_its_3_nearest_Ga_Å": [2.576, 2.579, 2.596]}, "barrier_eV": [0.926, 0.978, 0.912]}}, "run_times": ["r²SCAN relaxation and search for lower states of the perfect supercell, in the DFT code (256 atoms): 336 s on 32 vCPUs (Intel Xeon).", "r²SCAN relaxation and search for lower states, in the DFT code (257 atoms): 671 s on 32 vCPUs (AMD EPYC 9755).", "r²SCAN relaxations and searches for lower states under strain of the perfect supercell, in the DFT code, 4 runs (256 atoms): 1,083 to 1,959 s each on 32 vCPUs (AMD EPYC 9755).", "r²SCAN relaxations and searches for lower states under strain, in the DFT code (257 atoms): 5,308 s on 32 vCPUs (AMD EPYC 9755).", "r²SCAN saddle search and search for lower states, in the DFT code (257 atoms): 2,859 s on 32 vCPUs (AMD EPYC 9755).", "r²SCAN saddle searches and searches for lower states under strain, in the DFT code (257 atoms): 6,418 s on 32 vCPUs (AMD EPYC 9755).", "HSE06 relaxation and search for lower states of the perfect supercell, in the DFT code (256 atoms): 101 s on one H100.", "HSE06 relaxation and search for lower states, in the DFT code (257 atoms): 119 s on one H100.", "HSE06 saddle search and search for lower states, in the DFT code (257 atoms): 125 s on one H100.", "PBEsol relaxation and search for lower states of the perfect supercell, in the DFT code (256 atoms): 371 s on 32 vCPUs (AMD EPYC 9755).", "PBEsol relaxation and search for lower states, in the DFT code (257 atoms): 333 s on 32 vCPUs (Intel Xeon 6975P-C).", "PBEsol saddle search and search for lower states, in the DFT code (257 atoms): 501 s on 32 vCPUs (Intel Xeon 6975P-C)."]}